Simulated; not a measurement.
{"formula": "Ag6MgBr8", "space_group": "Fm-3m", "property": "spin–orbit splittings at the band edges", "method": {"name": "r²SCAN with spin–orbit coupling", "program": "dft", "known_error": "In our tests on 11 semiconductors with no atom heavier than tellurium, r²SCAN's split-off energies were typically 5% under the measured ones (in Carrier and Wei, arXiv:cond-mat/0403409), while its gaps are usually too narrow, and its spin splittings have had only one test against measurement (Sakano et al., arXiv:1205.3005)."}, "notes": ["The bands, and so the gap, were made self-consistent with spin–orbit coupling, with no atom moved.", "The crystal has an inversion, which with time reversal keeps every level twofold, so no band's spins are split.", "The remaining notes are on the crystal's structure and ground state.", "r²SCAN+rVV10 puts Cu's and Ag's filled d levels too high, so such a compound's gap is typically 1 to 2 eV too narrow, and can close."], "values": {"r²SCAN_gap_without_the_coupling_eV": 1.46, "r²SCAN_gap_with_the_coupling_eV": 1.41, "valence_top_at": "Γ", "conduction_bottom_at": "Γ", "valence_spin_splitting_meV": 0, "valence_spin_splitting_coefficient_α_eV_Å": 0, "conduction_spin_splitting_meV": 0, "conduction_spin_splitting_coefficient_α_eV_Å": 0}, "structure": {"cell": {"a": 11.424}, "sites": [["Ag", "24d", 0, 0.25, 0.25], ["Mg", "4a", 0, 0, 0], ["Br", "8c", 0.25, 0.25, 0.25], ["Br", "24e", 0.2369, 0, 0]], "relaxed_in": "r²SCAN+rVV10", "starting_structure": "a calculated one, made by putting other elements into a structure from the Materials Project or the Crystallography Open Database and relaxing it with the learned potential PET-OMat"}, "ground_state": {"method": "r²SCAN+rVV10", "program": "dft", "energy_above_hull_meV_per_atom": 11, "magnetic_order": "none"}, "notes_on_the_results": {"notes": ["Without the coupling, the valence edge at Γ is a threefold level. With it, the second pair of levels there lies under 1 meV lower than the first, and the third 104 meV lower. The closest fit to one threefold level has a split-off energy of 104 meV. That doesn't count as a value, since without the coupling another level lies only 90 meV beyond it, and may be among those pairs.", "Without the coupling, the conduction edge isn't a threefold level that lies clear of the other bands, so it gets no split-off energy."]}, "run_times": {"this_property": ["r²SCAN single point, 2 runs (15 atoms): 8 s (5×5×5 k-mesh) and 9 s (3×3×3 k-mesh) on 4 vCPUs.", "r²SCAN single point with band energies, 2 runs (15 atoms, 3×3×3 k-mesh): 5 s (bands at 2 k-points) and 19 s (bands at 22 k-points) on 4 vCPUs (Intel Xeon).", "r²SCAN+SOC single point with band energies (15 atoms, 3×3×3 k-mesh, with a search for the band edges over many further k-points): 11 s on 16 vCPUs (Intel Xeon).", "Together these used 5.7 vCPU-minutes."]}}